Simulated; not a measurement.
{"formula": "RbCaIBr2", "space_group": "P4mm", "property": "electric field gradients and quadrupole couplings", "method": {"name": "r²SCAN+rVV10", "program": "dft", "known_error": "In our tests on 74 crystals, 83 quadrupole couplings of various elements lay typically 10% from the measured ones, and within 25% four times in five, though small ones can be far off."}, "notes": ["The gradients are for atoms at rest. Vzz is the tensor's principal value of largest size. A coupling is the size of eQVzz/h, for the isotope's tabulated quadrupole moment Q (Stone, IAEA, INDC(NDS)-0833, 2021).", "Spin–orbit coupling is left out, which can move the gradients at and beside I. In our tests it moved some heavy elements' by next to nothing, and Bi's in Bi₂Se₃ by over half.", "The remaining notes are on the crystal's structure and ground state.", "The gap of a halide in r²SCAN+rVV10 is typically 25 to 35% too narrow, by our tests.", "With spin–orbit coupling a gap in r²SCAN+rVV10 is usually too narrow, so it needn't be nearer the real one than the gap without."], "values": {"sites": {"Rb": {"Vzz_1e21_V_per_m2": 0.86, "asymmetry": 0.0, "isotope": "87Rb", "quadrupole_coupling_size_MHz": 2.76, "highest_NQR_line_MHz": 1.38}, "Ca": {"Vzz_1e21_V_per_m2": 1.56, "asymmetry": 0.0, "isotope": "43Ca", "quadrupole_coupling_size_MHz": 1.54, "highest_NQR_line_MHz": 0.329}, "I": {"Vzz_1e21_V_per_m2": 11.1, "asymmetry": 0.0, "isotope": "127I", "quadrupole_coupling_size_MHz": 185, "highest_NQR_line_MHz": 55.6}, "Br": {"Vzz_1e21_V_per_m2": 8.22, "asymmetry": 0.06, "Vzz_axis": "at right angles to c (towards a neighbouring Ca)", "isotope": "79Br", "quadrupole_coupling_size_MHz": 61.3, "highest_NQR_line_MHz": 30.7}}}, "structure": {"cell": {"a": 5.627, "c": 6.216}, "sites": [["Rb", "1a", 0, 0, 0], ["Ca", "1b", 0.5, 0.5, 0.4], ["I", "1b", 0.5, 0.5, 0.8943], ["Br", "2c", 0.5, 0, 0.3755]], "relaxed_in": "r²SCAN+rVV10", "starting_structure": "a calculated one, made by putting other elements into a structure from the Materials Project or the Crystallography Open Database and relaxing it with the learned potential PET-OMat"}, "ground_state": {"method": "r²SCAN+rVV10", "program": "dft", "energy_above_hull_meV_per_atom": 46, "magnetic_order": "none"}, "notes_on_the_results": {"notes": ["Among the atoms of Br, Vzz lies along 2 different directions.", "By Löwdin's projections, Br's p orbital along the axis of Vzz holds 1.79 electrons, and the two across it 1.90 each on average. These counts move charge from anions to cations, so they compare only between sites with like neighbours, and to about 0.03 electron. In our tests an imbalance of under 0.2 electron followed the gradient poorly."]}, "run_times": {"this_property": ["r²SCAN+rVV10 single point with electric field gradients (5 atoms, 192 k-points): 12 s on 4 vCPUs (Intel Xeon).", "r²SCAN+rVV10 single point (5 atoms, 192 k-points): 8 s on 4 vCPUs (AMD EPYC).", "Together these used 80 vCPU-seconds."]}}